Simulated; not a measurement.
{"material": "amorphous SiO₂/largely crystalline HfO₂ with an oxide layer of 50% B and 50% Lu", "family": "dipole layers between amorphous silica and largely crystalline hafnia", "design": {"dopant": "B", "codopant": "Lu", "share": 50}, "added_cations_1e14_per_cm2": {"B": 3.63, "Lu": 3.63}, "method": "Learned potentials made this structure. NEP89 quenched the two films, and PET-MAD relaxed them, and then, with every mass set to 25 u, melted the middle of the stack at 5000 K, held it at 3200 K for 4.5 ps, cooled it to 1400 K in 9 ps and then to 100 K, and relaxed it. r²SCAN at 500 eV (PAW, Γ point, dipole correction) then relaxed it for up to 12 steps, towards 0.12 eV/Å. Atoms tagged 0 stayed where the potentials put them, and those tagged 2 moved as one body. The undoped stacks' and crystalline oxides' values were calculated beforehand in the DFT code, with the same PAW files. A threshold shift is the vacuum step of a blank, which is the same stack with a layer of HfO₂, less this stack's.", "check_against_measurements": "This method missed its check: for six elements, differences between mean shifts were 0.32 V off, where 0.25 was allowed and predicting no change gives 0.44. That supports a large change's direction, and not its size. The other quantities are unchecked. No measured shift was compared for B. No measured shift was compared for Lu.", "limits": "There is no silicon channel, gate metal or fixed charge, and the layer was put at the interface by hand. The potentials have no explicit long-range electrostatics. PET-MAD's energies favour large dipoles more than r²SCAN's do, so it probably exaggerates differences between layers. The slab's free faces can set its gap. The melt's height is fixed by an assumed volume for each oxide, which the added thickness mostly repeats.", "note": "This is one small glass. Its step scatters from glass to glass by 0.6 to 1.2 V, depending on the layer, so only the mean of many is a prediction. A state's shares are as the DFT code divides it among the atoms, and another division would give other shares.", "zero_of_the_shifts": "The blank only adds HfO₂ to HfO₂, which should shift nothing, yet its vacuum step lies 0.26 ± 0.05 V from that of the stack with no layer, for an unknown cause. So the zero of these shifts is unsure by about that much, and those from the blank were mostly more negative than the measured ones. This layer's mean shift is negative from the blank and positive from the stack with no layer, so the calculation doesn't show which way it moves a threshold.", "threshold_shift_of_all_cells_V": {"mean": -0.141, "standard_error": 0.079, "cells": 125, "mean_from_the_stack_with_no_layer": 0.133}, "r2SCAN": {"vacuum_step_hafnia_less_silica_eV": -1.933, "slab_gap_eV": 3.667, "highest_filled_state_shares": {"O": 0.87, "Si": 0.0, "Hf": 0.01, "B": 0.02, "Lu": 0.09}, "lowest_empty_state_shares": {"O": 0.45, "Si": 0.0, "Hf": 0.54, "B": 0.0, "Lu": 0.01}, "threshold_shift_V": 0.958, "largest_force_left_eV_per_angstrom": 0.089, "dopants": {"B": {"effective_coordination_number": 2.94, "oxygen_bond_angstrom": 1.372, "share_of_its_oxygens_on_Si": 0.25, "share_of_its_oxygens_on_Hf": 0.5}, "Lu": {"effective_coordination_number": 5.95, "oxygen_bond_angstrom": 2.255, "share_of_its_oxygens_on_Si": 0.16, "share_of_its_oxygens_on_Hf": 0.68}}, "Si_O_Si_bridges": 45, "oxygens_on_one_Si": 6, "O_O_bonds": 0}, "structure_from_the_learned_potentials": {"cell_angstrom": [10.5, 10.5, 29.0], "elements": "O O O O O O Si O Si Si Si O O O O O Si Si Si O O O O O O Si Si Si O O O Si O O O O Si O O O O Si O O O O Si Si O O Si Si O O Si O O O O O Si Si Si Si O O O Si O O O Si O O Hf O O Hf O Hf O O O Hf O Hf O O O O Hf O Hf Hf Hf Hf O O O O O O Hf O O O Hf O Hf O O O O Hf O O Hf Hf O O O Hf O O Hf O Hf O O O Hf Hf O O O Hf Hf O O O O Hf O O B B Lu Lu B O O O O O O Lu O O O Lu B O O O", "tags": "10111001101101000101001001100010000101111001000010001111001111100101010121112212222122111221211121121122211112112222121221122112211122122111222111111111111111111111", "positions_angstrom": [[7.777, 2.542, 9.999], [5.072, 6.774, 6.539], [5.021, 6.7, 10.114], [7.73, 6.779, 10.389], [1.813, 8.47, 11.657], [7.881, 7.636, 6.202], [1.552, 8.604, 6.544], [6.333, 0.407, 12.287], [4.523, 5.218, 9.724], [4.148, 9.952, 6.376], [7.214, 9.898, 11.404], [3.914, 5.476, 13.391], [2.979, 3.093, 6.446], [2.352, 3.318, 12.709], [3.766, 5.393, 8.268], [9.77, 1.144, 8.633], [4.413, 2.364, 6.677], [5.762, 1.639, 13.156], [8.202, 1.289, 9.037], [3.483, 4.673, 10.827], [1.189, 4.68, 8.028], [5.832, 3.13, 6.369], [1.904, 0.575, 12.348], [2.469, 7.542, 7.408], [9.342, 5.638, 5.48], [1.018, 7.039, 11.381], [2.523, 1.788, 13.228], [9.357, 4.074, 5.927], [6.7, 7.83, 8.393], [0.802, 9.751, 7.408], [1.2, 6.655, 9.807], [0.252, 5.694, 8.889], [4.373, 0.968, 5.829], [9.897, 6.681, 7.888], [2.63, 5.498, 5.946], [6.166, 8.812, 10.849], [3.447, 0.871, 8.83], [7.393, 9.116, 14.672], [0.731, 10.042, 10.089], [4.845, 5.713, 15.76], [9.917, 6.798, 11.699], [7.42, 2.819, 6.649], [1.883, 1.278, 8.647], [2.217, 5.5, 15.377], [0.444, 3.66, 5.839], [4.423, 2.023, 8.266], [1.805, 4.212, 6.571], [0.62, 0.262, 8.647], [6.454, 1.594, 14.641], [3.784, 10.035, 7.969], [9.432, 7.019, 6.348], [6.34, 7.835, 6.816], [4.132, 1.583, 13.44], [9.708, 4.963, 9.864], [6.392, 7.52, 9.936], [1.68, 5.889, 12.299], [8.34, 2.939, 5.241], [7.462, 1.465, 7.582], [3.529, 7.808, 15.012], [3.36, 0.154, 10.341], [2.872, 4.813, 12.319], [8.844, 5.795, 10.974], [3.579, 6.196, 14.83], [3.541, 6.37, 6.994], [8.438, 3.956, 7.325], [7.864, 0.025, 10.032], [2.795, 9.296, 5.671], [6.913, 3.567, 10.926], [5.598, 9.187, 6.251], [8.285, 9.138, 12.397], [0.24, 7.899, 5.805], [2.003, 10.029, 11.109], [7.827, 3.055, 21.741], [6.142, 3.952, 16.366], [2.353, 6.527, 19.653], [1.322, 8.893, 16.784], [7.826, 10.056, 21.741], [3.988, 1.302, 22.238], [7.148, 5.841, 15.231], [1.322, 6.551, 23.333], [7.87, 1.304, 23.698], [10.354, 6.553, 21.939], [10.354, 3.052, 21.941], [7.026, 2.846, 19.721], [2.617, 4.801, 23.709], [1.323, 3.051, 23.334], [9.706, 1.01, 13.888], [10.293, 10.205, 18.869], [6.454, 6.937, 17.851], [7.87, 4.803, 23.696], [6.577, 3.05, 23.328], [3.969, 8.284, 20.174], [9.24, 4.802, 22.225], [3.119, 3.068, 19.565], [1.712, 4.928, 17.178], [8.134, 10.344, 18.973], [0.176, 1.301, 23.754], [0.869, 6.449, 18.184], [9.35, 4.886, 20.1], [5.43, 1.3, 23.759], [3.657, 0.558, 16.179], [1.3, 8.312, 19.768], [1.323, 10.05, 23.334], [0.176, 4.802, 23.755], [2.576, 6.554, 21.752], [6.653, 4.938, 19.667], [10.403, 8.243, 18.105], [9.03, 8.131, 19.898], [4.789, 9.999, 19.54], [10.353, 10.051, 21.942], [9.158, 7.739, 14.25], [6.428, 0.827, 19.773], [5.101, 10.051, 21.946], [6.577, 6.55, 23.327], [2.617, 1.304, 23.71], [5.43, 8.3, 23.759], [3.236, 9.123, 16.498], [9.24, 1.302, 22.226], [1.345, 1.835, 19.221], [2.575, 3.056, 21.75], [7.828, 6.555, 21.74], [8.109, 6.337, 19.436], [5.0, 8.89, 17.622], [2.618, 8.303, 23.707], [3.989, 8.301, 22.236], [6.596, 8.842, 19.249], [8.085, 7.449, 15.911], [5.43, 4.801, 23.758], [7.869, 8.302, 23.695], [8.325, 3.206, 18.341], [1.544, 10.308, 19.868], [10.156, 3.216, 19.125], [0.176, 8.3, 23.756], [5.101, 3.051, 21.946], [3.346, 6.23, 17.96], [6.577, 10.05, 23.328], [9.241, 8.301, 22.225], [5.194, 2.904, 18.712], [9.006, 1.534, 20.074], [2.932, 10.164, 18.46], [5.101, 6.55, 21.944], [3.988, 4.801, 22.237], [2.575, 10.057, 21.751], [3.895, 4.879, 20.127], [6.103, 5.114, 15.661], [0.178, 1.19, 14.755], [5.137, 5.062, 18.139], [1.756, 1.542, 16.941], [6.019, 8.168, 18.19], [5.85, 4.265, 9.873], [1.524, 4.457, 19.451], [1.558, 1.674, 14.596], [8.656, 9.149, 17.134], [3.741, 1.184, 20.218], [8.99, 6.658, 17.564], [8.288, 0.426, 15.493], [6.09, 2.917, 12.182], [3.054, 3.325, 17.471], [7.201, 0.808, 17.331], [5.481, 1.917, 16.589], [8.304, 8.662, 13.683], [7.944, 4.617, 11.655], [10.411, 0.915, 16.096], [0.377, 3.427, 17.232]]}, "structure_after_r2SCAN": {"cell_angstrom": [10.5, 10.5, 29.0], "elements": "O O O O O O Si O Si Si Si O O O O O Si Si Si O O O O O O Si Si Si O O O Si O O O O Si O O O O Si O O O O Si Si O O Si Si O O Si O O O O O Si Si Si Si O O O Si O O O Si O O Hf O O Hf O Hf O O O Hf O Hf O O O O Hf O Hf Hf Hf Hf O O O O O O Hf O O O Hf O Hf O O O O Hf O O Hf Hf O O O Hf O O Hf O Hf O O O Hf Hf O O O Hf Hf O O O O Hf O O B B Lu Lu B O O O O O O Lu O O O Lu B O O O", "tags": "10111001101101000101001001100010000101111001000010001111001111100101010121112212222122111221211121121122211112112222121221122112211122122111222111111111111111111111", "positions_angstrom": [[7.814, 2.532, 10.008], [5.072, 6.774, 6.539], [5.055, 6.68, 10.118], [7.781, 6.797, 10.368], [1.827, 8.486, 11.658], [7.881, 7.636, 6.202], [1.552, 8.604, 6.544], [6.377, 0.446, 12.182], [4.571, 5.211, 9.679], [4.148, 9.952, 6.376], [7.239, 9.905, 11.332], [4.102, 5.613, 13.132], [2.979, 3.093, 6.446], [2.45, 3.398, 12.683], [3.766, 5.393, 8.268], [9.77, 1.144, 8.633], [4.413, 2.364, 6.677], [5.79, 1.674, 13.029], [8.202, 1.289, 9.037], [3.509, 4.623, 10.727], [1.189, 4.68, 8.028], [5.832, 3.13, 6.369], [1.888, 0.642, 12.273], [2.469, 7.542, 7.408], [9.342, 5.638, 5.48], [1.038, 7.055, 11.368], [2.577, 1.844, 13.112], [9.357, 4.074, 5.927], [6.7, 7.83, 8.393], [0.802, 9.751, 7.408], [1.188, 6.679, 9.792], [0.252, 5.694, 8.889], [4.373, 0.968, 5.829], [9.897, 6.681, 7.888], [2.63, 5.498, 5.946], [6.19, 8.78, 10.878], [3.447, 0.871, 8.83], [7.532, 9.207, 14.524], [0.74, 10.024, 10.074], [5.117, 5.871, 15.461], [9.948, 6.772, 11.715], [7.42, 2.819, 6.649], [1.883, 1.278, 8.647], [2.486, 5.707, 15.134], [0.444, 3.66, 5.839], [4.423, 2.023, 8.266], [1.805, 4.212, 6.571], [0.62, 0.262, 8.647], [6.518, 1.672, 14.486], [3.784, 10.035, 7.969], [9.432, 7.019, 6.348], [6.34, 7.835, 6.816], [4.171, 1.57, 13.276], [9.72, 4.953, 9.863], [6.419, 7.507, 9.938], [1.745, 5.907, 12.247], [8.34, 2.939, 5.241], [7.462, 1.465, 7.582], [3.816, 7.991, 14.743], [3.376, 0.147, 10.331], [2.964, 4.868, 12.221], [8.869, 5.796, 10.971], [3.845, 6.381, 14.561], [3.541, 6.37, 6.994], [8.438, 3.956, 7.325], [7.828, -0.009, 9.933], [2.795, 9.296, 5.671], [6.941, 3.595, 10.868], [5.598, 9.187, 6.251], [8.415, 9.242, 12.259], [0.24, 7.899, 5.805], [2.012, 10.034, 11.089], [8.174, 3.267, 21.456], [6.391, 4.107, 16.102], [2.658, 6.715, 19.364], [1.602, 9.172, 16.518], [8.174, 10.268, 21.457], [4.336, 1.513, 21.953], [7.433, 5.982, 14.977], [1.67, 6.762, 23.048], [8.218, 1.515, 23.413], [10.702, 6.764, 21.654], [10.701, 3.264, 21.656], [7.343, 3.024, 19.454], [2.965, 5.013, 23.424], [1.67, 3.262, 23.049], [9.773, 1.242, 13.764], [10.62, 10.413, 18.597], [6.751, 7.159, 17.539], [8.217, 5.014, 23.412], [6.925, 3.261, 23.043], [4.298, 8.503, 19.897], [9.588, 5.013, 21.941], [3.434, 3.257, 19.285], [2.021, 5.086, 16.916], [8.448, 10.504, 18.784], [0.524, 1.512, 23.469], [1.196, 6.657, 17.866], [9.688, 5.122, 19.829], [5.778, 1.512, 23.474], [3.857, 0.743, 15.923], [1.598, 8.495, 19.495], [1.671, 10.261, 23.049], [0.524, 5.014, 23.47], [2.924, 6.766, 21.467], [6.98, 5.149, 19.394], [10.712, 8.449, 17.83], [9.337, 8.376, 19.648], [5.113, 10.219, 19.261], [10.7, 10.262, 21.658], [9.418, 7.978, 14.123], [6.756, 1.023, 19.617], [5.448, 10.262, 21.661], [6.924, 6.761, 23.042], [2.965, 1.516, 23.426], [5.777, 8.511, 23.474], [3.525, 9.316, 16.228], [9.588, 1.513, 21.941], [1.645, 2.033, 19.018], [2.923, 3.267, 21.466], [8.175, 6.766, 21.456], [8.412, 6.546, 19.195], [5.318, 9.123, 17.331], [2.965, 8.515, 23.423], [4.337, 8.512, 21.952], [6.887, 9.018, 18.994], [8.309, 7.581, 15.743], [5.778, 5.012, 23.474], [8.217, 8.514, 23.411], [8.644, 3.43, 18.087], [1.848, 10.483, 19.626], [10.466, 3.422, 18.873], [0.523, 8.511, 23.471], [5.449, 3.262, 21.661], [3.668, 6.434, 17.686], [6.925, 10.261, 23.043], [9.588, 8.512, 21.941], [5.501, 3.116, 18.481], [9.328, 1.735, 19.806], [3.229, 10.352, 18.212], [5.449, 6.761, 21.66], [4.336, 5.012, 21.953], [2.923, 10.268, 21.467], [4.214, 5.082, 19.842], [6.371, 5.262, 15.38], [0.239, 1.386, 14.645], [5.457, 5.266, 17.867], [1.923, 1.623, 16.745], [6.322, 8.392, 17.9], [5.914, 4.277, 9.777], [1.846, 4.668, 19.16], [1.64, 1.775, 14.487], [8.892, 9.336, 16.94], [4.077, 1.397, 19.938], [9.304, 6.842, 17.346], [8.388, 0.563, 15.341], [6.061, 2.972, 12.087], [3.355, 3.444, 17.191], [7.359, 1.008, 17.188], [5.615, 2.121, 16.415], [8.48, 8.802, 13.55], [7.95, 4.63, 11.638], [10.476, 1.136, 15.984], [0.682, 3.607, 16.995]]}, "run_times": ["melt and quench of 2 cells with the learned potential PET-MAD, 64 runs (164 atoms): 3,859 to 5,714 s each on 4 vCPUs (AMD EPYC, Intel Xeon).", "r²SCAN relaxation, 127 runs (164 atoms): 118 to 786 s each on 16 vCPUs (AMD EPYC, Intel Xeon).", "HSE06 single point, 4 runs (164 atoms): 453 to 815 s each on 16 vCPUs (AMD EPYC, Intel Xeon)."]}